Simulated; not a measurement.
{"formula": "Zr4CuAs", "space_group": "P4/mcc", "property": "Bader charges", "method": {"name": "r²SCAN, with Bader's analysis of the density", "program": "our DFT code", "known_error": "In our tests on over 100 crystals, our DFT code's and VASP's mean charges of an element differed by 0.01 e in the median, and by about 0.3 e at most, in perchlorates, where our DFT code's match a calculation with all the electrons."}, "notes": ["A Bader charge is not an oxidation state: in a salt it's usually smaller, and in an alloy it also counts how the atoms share the space.", "Our own script averages the atoms' charges, and gives any maximum of the density on a bond between two like atoms of a non-metal or metalloid to those atoms.", "Electrons between the atoms, as in an electride, count as an atom's unless the density has a maximum there."], "structure": {"cell": {"a": 6.556, "c": 5.452}, "sites": [["Zr", "8m", 0.153, 0.342, 0], ["Cu", "2a", 0, 0, 0.25], ["As", "2c", 0.5, 0.5, 0.25]], "relaxed_in": "r²SCAN", "starting_structure": "a calculated one from the Alexandria database"}, "values": {"mean_charges_e": {"Zr": 0.75, "Cu": -1.5, "As": -1.49}, "mean_basin_volumes_Å3": {"Zr": 18.9, "Cu": 19.7, "As": 21.9}}, "ground_state": {"method": "r²SCAN", "program": "our DFT code", "energy_above_hull_meV_per_atom": 65, "magnetic_order": "none"}, "run_times": {"this_property": ["Our DFT code, r²SCAN single point with Bader charges (12 atoms, 384 k-points): 61 s on 4 vCPUs (Intel Xeon)."]}}